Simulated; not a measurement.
{"formula": "SrCuHg2F8", "space_group": "P-1", "property": "refractive index and optical absorption", "method": {"name": "r²SCAN by independent particles, moved to HSE06's gap, without excitons, local fields, phonons or spin–orbit coupling", "program": "dft", "known_error": "We have no test on magnets, and in our tests on 54 other crystals with direct gaps over 1.2 eV, it missed the refractive index measured below the gap by 3% on average."}, "notes": ["The onsets share the error of HSE06's gap. In our tests on 44 magnetic insulators of 3d metals, HSE06 missed the measured gap, mostly an edge of absorption, by 0.7 eV on average, and was usually too wide.", "The remaining notes are on the crystal's structure and ground state.", "r²SCAN can choose the wrong magnetic order, or give one to a crystal that really has none."], "caution": "Some of these results are doubtful; see the notes after them.", "values": {"refractive_index_at_long_wavelengths": 1.62, "electronic_permittivity": 2.61, "refractive_index_at_589_nm": 1.63, "refractive_index_at_589_nm_by_polarisation": {"at 38° from b": 1.61, "at 36° from c": 1.64, "at 30° from a": 1.65}, "birefringence_at_long_wavelengths": 0.038, "birefringence_at_589_nm": 0.043, "abbe_number": 47, "onset_of_direct_absorption_at_1_per_μm_eV": 4.52, "onset_above_band_gap_eV": 0.63, "onset_of_direct_absorption_at_10_per_μm_eV": 6.0, "direct_absorption_at_589_nm_per_μm": 0, "efficiency_of_an_ideal_solar_cell_0.5_μm_thick_by_direct_absorption_percent": 0.0}, "structure": {"cell": {"a": 4.005, "b": 5.517, "c": 7.842, "alpha": 85.04, "beta": 88.68, "gamma": 86.21}, "sites": [["Sr", "1a", 0, 0, 0], ["Cu", "1b", 0, 0, 0.5], ["Hg", "2i", 0.4775, 0.4747, 0.2614], ["F", "2i", 0.0457, 0.331, 0.7625], ["F", "2i", 0.0723, 0.162, 0.2845], ["F", "2i", 0.3847, 0.7695, 0.4825], ["F", "2i", 0.5037, 0.7448, 0.9803]], "relaxed_in": "r²SCAN", "starting_structure": "a calculated one from the Alexandria database"}, "ground_state": {"method": "r²SCAN", "program": "dft", "energy_above_hull_meV_per_atom": 40, "magnetic_order": "ferromagnetic", "kind_of_order_is_decided_in_this_method": false}, "notes_on_the_results": {"notes": ["Every transition is moved up by 2.19 eV, which makes the least direct gap 4.06 eV, as in HSE06. The band gap in HSE06 is 3.89 eV, and without a phonon or the flip of a spin nothing is absorbed between the two.", "The transition across r²SCAN's least direct gap, at Γ, is forbidden or nearly so: its Kane energy 2|p|²/m is under 0.01 eV. The first transition at that point whose mean Kane energy is 1 eV or more lies 1.92 eV higher.", "Direct absorption that is under 1 per μm, but can still matter in a thick piece, begins at the least direct gap of 4.06 eV.", "Some polarisation reaches 1 per μm at 4.39 eV, and at 5.34 eV all of them do, a spread of 0.95 eV. The first polarisation lies at 14° from a and the last at 9° from c, 73° apart. In between, the strongest absorption falls back to 0.89 per μm, at 4.70 eV.", "Up to 11 eV, the mean ε₂, smoothed by 0.1 eV, has peaks of 1.8 at 7.8 eV and 1.2 at 9.2 eV.", "The shift exceeds the gap that it corrects, so the strength of the absorption near the edge is uncertain. Where that absorption is strong, the index is uncertain too, even at long wavelengths. In a magnet one shift for all transitions is crude, and those within an ion's own shell, which colour many such crystals, are missing. If p, d or f levels of Hg form a band edge, spin–orbit coupling mixes them, which can brighten a weak or forbidden transition, though not one that parity forbids, and can shrink the spread between polarisations.", "The remaining notes are on the crystal's structure and ground state.", "The magnetic order is undecided, since the lowest states are too close to rank with confidence.", "The gap depends on the order: in r²SCAN and on the same k-points, another state, with opposed spins and no net moment, has a gap that is 0.07 eV wider.", "Without a U, the gap in r²SCAN of a compound with moments on an open d shell can be several times too narrow."]}, "run_times": {"this_property": ["HSE06 single point with band energies (12 atoms, 40 k-points, bands at 5 k-points, spin-polarised): 50 s on 16 vCPUs (Intel Xeon).", "r²SCAN single point with independent-particle optics (12 atoms, 240 k-points, 120-point k-mesh for the optics, 106 bands, k·p interpolation between the k-points, spin-polarised): 65 s on 16 vCPUs (Intel Xeon).", "r²SCAN single point with independent-particle optics (12 atoms, 240 k-points, 1 k-point for the optics, 23 empty bands, spin-polarised): 79 s on 16 vCPUs (Intel Xeon).", "Together these used 52 vCPU-minutes."]}}